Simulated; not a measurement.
{"formula": "SiP2O7", "space_group": "P6_3/m", "property": "dielectric response", "method": {"name": "r²SCAN perturbation theory, at 0 K", "program": "dft", "known_error": "In our tests against measurements, in r²SCAN, electronic permittivities of main-group and closed-shell compounds were typically 4% too high (65 crystals), and static ones under 20 were 4% off (85, mostly measured at room temperature)."}, "notes": ["The indices and the reflectance, at normal incidence, hold well below the gap and above the vibrations, and the polarisability is by Clausius and Mossotti's relation. A single permittivity is a mean over directions, and the single index and the reflectance follow from the mean electronic permittivity. The principal indices are listed lowest first, and the birefringence is their spread.", "Tensors have x along a and y in the plane of a and b, and a Born tensor is that of the atom at its site's listed position, with a row for each direction of the field. An element's sites are numbered in the structure's order.", "The listed frequencies are harmonic, at Γ and transverse, with each degenerate set given once. Stability away from Γ wasn't calculated.", "The remaining notes are on the crystal's structure and ground state.", "A real form can lie above another if it is made at high pressure or temperature. DFT can also misrank two forms, as r²SCAN puts rutile above anatase, and hcp Co above bcc.", "The gap in r²SCAN is typically 20 to 30% too narrow, by our tests."], "values": {"static_permittivity": 5.78, "electronic_permittivity": 2.51, "ionic_permittivity": 3.27, "refractive_index": 1.58, "principal_refractive_indices": [1.583, 1.583, 1.584], "birefringence": 0.001, "reflectance_below_the_gap": 0.051, "electronic_polarisability_Å3_per_formula_unit": 9.26, "static_permittivity_tensor": [[5.6, 0, 0], [0, 5.6, 0], [0, 0, 6.13]], "electronic_permittivity_tensor": [[2.51, 0, 0], [0, 2.51, 0], [0, 0, 2.51]], "born_charges_e": [{"site": "Si", "mean": 4.25, "tensor": [[4.53, 0.62, 0], [-0.62, 4.53, 0], [0, 0, 3.69]]}, {"site": "P", "mean": 3.92, "tensor": [[3.62, -0.33, 0], [0.33, 3.62, 0], [0, 0, 4.51]]}, {"site": "O1", "mean": -1.98, "tensor": [[-0.83, 0, 0], [0, -0.83, 0], [0, 0, -4.29]]}, {"site": "O2", "mean": -1.68, "tensor": [[-1.2, -0.12, 0], [-0.13, -2.45, -0.62], [-0.06, -0.72, -1.41]]}], "infrared_active_frequencies_cm-1": [217, 361, 398, 472, 486, 587, 677, 1026, 1144, 1208], "permittivity_that_each_adds": [0.06, 0.06, 0.46, 0.58, 1.04, 0.28, 0.13, 0.25, 0.38, 0.03], "other_optical_frequencies_cm-1": [96, 110, 171, 228, 268, 289, 329, 356, 365, 381, 448, 481, 485, 492, 580, 603, 609, 672, 678, 725, 730, 1100, 1102, 1142, 1147, 1173, 1180, 1289], "highest_polar_longitudinal_frequency_cm-1": 1291}, "measured": ["Measured on SiP2O7 (cubic, Pa-3): highest zone-centre phonon 1234 cm⁻¹ (polycrystal, Ag mode, Raman spectroscopy)."], "structure": {"cell": {"a": 4.72, "c": 12.032}, "sites": [["Si", "2b", 0, 0, 0], ["P", "4f", "1/3", "2/3", 0.12], ["O", "2c", "1/3", "2/3", 0.25], ["O", "12i", 0.064, 0.3298, 0.086]], "relaxed_in": "r²SCAN", "starting_structure": "a calculated one from the Open Quantum Materials Database"}, "ground_state": {"method": "r²SCAN", "program": "dft", "energy_above_hull_meV_per_atom": 6, "magnetic_order": "none"}, "notes_on_the_results": {"notes": ["Of the 3.27 that the ions add to the mean permittivity, 1.04 comes from the vibration at 486 cm⁻¹ (kinetic energy 51% O and 41% Si), 0.58 from that at 472 cm⁻¹ (53% O and 47% P) and 0.46 from that at 398 cm⁻¹ (83% O and 16% Si). The polar vibrations' mean frequency, weighted by what each adds and taken over inverse squares, is 518 cm⁻¹. That leaves out those under 361 cm⁻¹, which together add only 0.06.", "The lowest optical vibration's kinetic energy is 57% O, 27% P and 16% Si, and the highest one's 78% O and 22% P.", "The structure's symmetry forbids piezoelectricity.", "The remaining notes are on the crystal's structure and ground state.", "The crystal lies 6 meV per atom above another structure of this formula, a measured one (COD 8103663) in space group P2_1/c."]}, "run_times": {"this_property": ["r²SCAN DFPT Γ-point phonons, permittivity and Born charges with their ground state (20 atoms, 50 k-points, further k-points of its own for the field's response): 34 s on 16 vCPUs (AMD EPYC)."]}}